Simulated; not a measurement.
{"layers_of": "cod", "formula": "C8H12", "series": "Only the coverage changes.", "abbreviations": {"cod": "1,5-cyclooctadiene, C8H12"}, "face": "η₂-CuAl(001)", "about": "Part of a network of reactions for the thermal atomic layer deposition of CuAl on itself. The slab was cut from the crystal at rev-vdW-DF2's lattice (a = 12.064, b = 4.085, c = 6.914 Å), and is 11.3 Å thick, with its lowest 70% of atoms held and Al and Cu outermost. That cell is monoclinic, with β = 124.9°. In rev-vdW-DF2 it had the lowest surface energy of 43 endings of 6 low-index faces that aren't polar, each in its smallest cell, at chemical potentials midway between those of the film's equilibria with its two neighbouring solids. In rev-vdW-DF2's tests of this slab with Cl, CO and an adatom, a finer k-mesh than the energies' moved an energy of adsorption by up to 0.02 eV (1.6%), a wider cell (where the site was the same) by 0.01 eV (1.1%), and more held layers by 0.05 eV (3.6%), where the percentages are of those energies' mean size. The film is taken to be this form of the crystal, though it may grow in another, or be amorphous.", "method": "Plane-wave PAW DFT in our DFT code. rev-vdW-DF2 made the structures and vibrations, from starts that learned potentials proposed, and r²SCAN+rVV10, optB88-vdW and RPBE are single points on those structures. optB88-vdW is close kin to rev-vdW-DF2, so their agreement shows little. RPBE has no dispersion, so it binds large fragments too weakly, to the slab and to each other. A star marks what is adsorbed. Energies are electronic, with no zero-point energy unless they say so. PET-MAD ran with D3 dispersion. The slab is Al72Cu66, with its lowest 96 atoms held, in a cell of 1.48 nm² by 32.5 Å, with a dipole correction. Its k-mesh is 2×2 shifted for structures and 3×3 shifted for energies, which are extrapolated from a Gaussian smearing of 0.2 eV. Each energy had a search for lower electronic states. rev-vdW-DF2's also tested for a magnet, and the other methods have spin only where it found one. Each layer is the lowest that was found with every copy whole and touching the slab, and with no atom of the slab over about 1.8 Å from its site. It has to repeat with the cell, so an order that doesn't fit is missed. Copies may not come within bonding distance, of about 1.25 single bonds, except by metal, Si or B atoms, or as bare P. Nothing here tests a layer against breaking up, or against a compound of the film. The cell holds only a few copies, and some counts can't pack evenly in it. So where the binding jumps, and by how much, depends on the cell as well as on the ligand. ", "known_errors": ["Against 9 binding energies of H, O and small molecules on Ru, Rh and Ir, derived from measurements, the mean absolute error was 0.33 eV (29% of the mean size) in rev-vdW-DF2, 0.49 (43%) in r²SCAN+rVV10, 0.33 (29%) in optB88-vdW and 0.29 (25%) in RPBE. In rev-vdW-DF2, all of them were too strong. RPBE's error is mostly that of NH₃ and two alkanes, which it binds too weakly or not at all. In rev-vdW-DF2, 7 differences between them of over 0.2 eV (0.61 on average) were 25% off, and 100% had the right sign. So rev-vdW-DF2 missed our pass mark (0.2 eV and 25%, with differences under 50% off and 85% right in sign). Trends between faces are barely tested. No measured case had a halogen, a precursor or a large ligand, or was on Mo or a compound.", "Against the 7 densest layers seen in vacuum on Ru and Rh, the mean absolute error was 0.10 of a layer (17% of the mean size) in rev-vdW-DF2, 0.14 (23%) in r²SCAN+rVV10, 0.10 (17%) in optB88-vdW and 0.08 (14%) in RPBE. Ours end where one more molecule binds by under 30 kT, partly at assumed temperatures, and Cl's and Br's were 56% and 31% too dense in rev-vdW-DF2, though slow sticking may limit the measured ones. Against 2 measured falls of binding with coverage on Ru, the mean absolute error was 0.18 eV (41% of the mean size) in rev-vdW-DF2, 0.15 (34%) in r²SCAN+rVV10, 0.18 (40%) in optB88-vdW and 0.07 (16%) in RPBE. So rev-vdW-DF2 met our pass mark (20% in the layers, and 0.2 eV and 50% in the falls). No measured case was of a large ligand, or on Mo or a compound.", "For 42 random fragments and faces, a search twice as long from another seed differed by 0.010 eV a copy on average over 216 counts (4% of their mean change with coverage), and 0.24 at worst, where no atom of the slab had moved by over 0.8 Å. Where one had, it was 0.037 eV a copy on average over 69 counts (11% of their mean change with coverage), and 0.23 at worst.", "In 54 random cases with no spin in the narrower cells, VASP's r²SCAN+rVV10 gave the changes in a copy's mean energy with coverage within 0.011 eV of this program's on average (2.4% of their mean size), and 0.05 eV at worst."], "search": "At each count the learned potential PET-MAD began 48 to 96 relaxations, of ordered and random arrangements and of changes to the lowest. Another learned potential also ranked the lowest, with short anneals. DFT relaxed up to 7 of each count, and a lower one may exist.", "reaction": "cod(g) → cod*", "how_to_read": "A further copy's energy is the mean for those added since the row before. Structures have z from the clean slab's highest atom, and leave out H. Distances between copies leave out H.", "clean_face_in_rev-vdW-DF2": {"sides_Å": [[12.74, 0.0], [-3.93, 11.61]], "repeats_of_its_smallest_cell": 6, "work_function_eV": 4.1, "highest_atoms_Å": "Cu 5.43 1.84 -1.24; Cu 4.12 5.71 -1.24; Cu 11.80 1.84 -1.24; Cu 2.81 9.58 -1.24; Cu 10.49 5.71 -1.24; Cu 9.18 9.58 -1.24; Cu 1.22 0.41 -1.15; Cu -0.09 4.28 -1.15; Cu 7.58 0.41 -1.15; Cu -1.40 8.15 -1.15; Cu 6.27 4.28 -1.15; Cu 4.96 8.15 -1.15; Al 1.36 11.24 -0.17; Al 3.98 3.50 -0.17; Al 7.73 11.24 -0.17; Al 2.67 7.37 -0.17; Al 10.35 3.51 -0.17; Al 9.05 7.38 -0.16; Cu 3.32 1.12 -0.03; Cu 2.01 4.99 -0.03; Cu 9.69 1.12 -0.03; Cu 0.70 8.86 -0.03; Cu 8.38 5.00 -0.03; Cu 7.07 8.86 -0.03; Al -1.30 10.34 0.00; Al 1.32 2.60 0.00; Al 5.07 10.34 0.00; Al 0.01 6.47 0.00; Al 7.69 2.60 0.00; Al 6.38 6.47 0.00"}, "layers": [{"copies": 1, "per_nm²": 0.7, "each_further_copy_eV": {"rev-vdW-DF2": -1.4, "r²SCAN+rVV10": -1.39, "optB88-vdW": -1.54, "RPBE": -0.36, "range": "1.18 eV, 101% of their mean size (0.15 eV without RPBE)", "signs": "agree"}, "in_rev-vdW-DF2": {"copies_by_their_bonds": {"C to 1 Al (×2)": 1}, "bonds_to_the_slab_Å": {"C–Al": "2.04"}, "mean_bader_charge_e": -1.29, "work_function_eV": 4.24, "largest_move_of_a_slab_atom_Å": 0.53, "structure_Å": "C -0.77 6.79 5.08; C -1.30 8.02 5.04; C -2.65 8.38 4.47; C -2.71 8.55 2.93; C -2.54 7.26 2.11; C -1.11 6.67 2.12; C -0.94 5.41 2.98; C -1.40 5.59 4.45"}}, {"copies": 2, "per_nm²": 1.4, "each_further_copy_eV": {"rev-vdW-DF2": -1.37, "r²SCAN+rVV10": -1.34, "optB88-vdW": -1.58, "RPBE": -0.07, "range": "1.51 eV, 139% of their mean size (0.24 eV without RPBE)", "signs": "agree"}, "mean_of_all_copies_eV": {"rev-vdW-DF2": -1.39, "r²SCAN+rVV10": -1.36, "optB88-vdW": -1.56, "RPBE": -0.21}, "in_rev-vdW-DF2": {"copies_by_their_bonds": {"C to 1 Al (×2)": 2}, "bonds_to_the_slab_Å": {"C–Al": "2.04 to 2.05"}, "to_the_nearest_other_copy_Å": "3.89", "mean_bader_charge_e": -1.27, "work_function_eV": 4.37, "largest_move_of_a_slab_atom_Å": 0.56, "structure_Å": "C 3.61 8.12 2.13; C 4.27 9.51 2.15; C 5.53 9.63 3.02; C 5.40 9.13 4.48; C 4.25 9.76 5.18; C 3.01 9.26 5.18; C 2.62 7.94 4.57; C 2.38 7.95 3.04; C 6.84 2.71 5.10; C 6.31 3.94 5.11; C 4.97 4.32 4.53; C 4.93 4.57 3.00; C 5.13 3.32 2.12; C 6.55 2.74 2.12; C 6.71 1.45 2.92; C 6.22 1.54 4.39"}}, {"copies": 3, "per_nm²": 2.0, "each_further_copy_eV": {"rev-vdW-DF2": -1.29, "r²SCAN+rVV10": -1.21, "optB88-vdW": -1.53, "RPBE": -0.02, "range": "1.51 eV, 149% of their mean size (0.32 eV without RPBE)", "signs": "too near zero to tell"}, "mean_of_all_copies_eV": {"rev-vdW-DF2": -1.35, "r²SCAN+rVV10": -1.31, "optB88-vdW": -1.55, "RPBE": -0.15}, "in_rev-vdW-DF2": {"copies_by_their_bonds": {"C to 1 Al (×2)": 3}, "bonds_to_the_slab_Å": {"C–Al": "2.04 to 2.05"}, "to_the_nearest_other_copy_Å": "3.81 to 4.03", "mean_bader_charge_e": -1.27, "work_function_eV": 4.46, "largest_move_of_a_slab_atom_Å": 0.6, "structure_Å": "C 11.62 6.34 5.12; C 11.09 7.57 5.17; C 9.80 8.01 4.53; C 9.87 8.34 3.01; C 10.10 7.12 2.10; C 11.52 6.54 2.13; C 11.65 5.21 2.87; C 11.06 5.21 4.31; C 7.13 3.09 5.02; C 6.58 4.31 4.96; C 5.19 4.60 4.46; C 5.02 4.72 2.92; C 5.18 3.42 2.12; C 6.62 2.86 2.10; C 6.85 1.63 2.98; C 6.49 1.85 4.48; C 3.64 8.19 2.15; C 4.33 9.56 2.14; C 5.60 9.66 3.00; C 5.45 9.21 4.47; C 4.31 9.91 5.14; C 3.05 9.45 5.14; C 2.62 8.12 4.59; C 2.40 8.08 3.05"}}, {"copies": 4, "per_nm²": 2.7, "each_further_copy_eV": {"rev-vdW-DF2": -0.88, "r²SCAN+rVV10": -0.82, "optB88-vdW": -1.16, "RPBE": 1.08, "range": "2.24 eV, 227% of their mean size (0.34 eV without RPBE)", "signs": "differ, but only by RPBE's"}, "mean_of_all_copies_eV": {"rev-vdW-DF2": -1.24, "r²SCAN+rVV10": -1.19, "optB88-vdW": -1.45, "RPBE": 0.16}, "in_rev-vdW-DF2": {"copies_by_their_bonds": {"C to 1 Al (×2)": 4}, "bonds_to_the_slab_Å": {"C–Al": "2.04 to 2.08"}, "to_the_nearest_other_copy_Å": "3.44 to 3.73", "mean_bader_charge_e": -1.26, "work_function_eV": 4.49, "largest_move_of_a_slab_atom_Å": 0.58, "structure_Å": "C 11.40 5.18 5.00; C 10.68 6.27 5.33; C 9.40 6.67 4.67; C 9.56 7.47 3.35; C 10.01 6.67 2.12; C 11.48 6.22 2.11; C 11.74 4.77 2.55; C 11.05 4.29 3.85; C 7.07 3.32 5.07; C 6.40 4.47 5.00; C 5.02 4.65 4.43; C 4.94 4.74 2.89; C 5.21 3.45 2.09; C 6.67 2.96 2.10; C 6.97 1.79 3.04; C 6.55 2.03 4.52; C 3.48 8.14 2.14; C 4.10 9.54 2.15; C 5.28 9.73 3.12; C 5.06 9.26 4.58; C 3.85 9.90 5.17; C 2.62 9.37 5.09; C 2.30 8.02 4.51; C 2.20 7.95 2.97; C 1.11 1.55 4.46; C 2.32 1.59 3.88; C 3.16 0.51 3.27; C 2.61 -0.91 3.12; C 1.54 -1.06 2.01; C 0.40 -0.06 1.98; C -0.50 -0.01 3.23; C 0.19 0.37 4.57"}}, {"copies": 5, "per_nm²": 3.4, "each_further_copy_eV": {"rev-vdW-DF2": 0.65, "r²SCAN+rVV10": 0.42, "optB88-vdW": 0.51, "RPBE": 3.37, "range": "2.95 eV, 238% of their mean size (0.23 eV without RPBE)", "signs": "agree"}, "mean_of_all_copies_eV": {"rev-vdW-DF2": -0.86, "r²SCAN+rVV10": -0.87, "optB88-vdW": -1.06, "RPBE": 0.8}, "in_rev-vdW-DF2": {"copies_by_their_bonds": {"C to 1 Al (×2)": 3, "C to 1 Al; C to 1 Cu": 2}, "bonds_to_the_slab_Å": {"C–Al": "2.01 to 2.10", "C–Cu": "2.10"}, "to_the_nearest_other_copy_Å": "3.22 to 3.37", "mean_bader_charge_e": -1.07, "work_function_eV": 4.44, "largest_move_of_a_slab_atom_Å": 0.65, "structure_Å": "C 3.42 8.23 2.10; C 4.21 9.53 2.10; C 5.42 9.60 3.04; C 5.13 9.20 4.50; C 4.01 10.00 5.07; C 2.72 9.63 5.01; C 2.24 8.33 4.45; C 2.11 8.28 2.91; C 11.02 10.69 5.19; C 9.95 11.48 5.36; C 8.59 11.19 4.81; C 8.42 11.63 3.33; C 8.94 10.69 2.23; C 10.46 10.56 2.14; C 11.19 9.47 2.94; C 10.93 9.39 4.47; C 1.38 4.56 2.03; C 0.72 3.19 2.02; C -0.73 3.25 2.45; C -0.94 3.84 3.87; C -0.01 3.24 4.89; C 1.24 3.65 5.12; C 1.91 4.86 4.51; C 2.47 4.74 3.06; C 8.86 5.51 5.09; C 7.58 5.32 5.44; C 6.42 6.09 4.89; C 5.93 5.74 3.46; C 6.80 6.23 2.31; C 8.07 5.43 2.07; C 9.35 6.05 2.60; C 9.32 6.51 4.08; C 5.42 1.35 5.22; C 6.74 1.46 5.37; C 7.70 2.24 4.51; C 8.03 1.79 3.07; C 6.86 1.92 2.08; C 5.88 0.74 2.16; C 4.54 1.07 2.83; C 4.60 1.93 4.11"}}, {"copies": 6, "per_nm²": 4.1, "each_further_copy_eV": {"rev-vdW-DF2": 3.42, "r²SCAN+rVV10": 3.01, "optB88-vdW": 3.41, "RPBE": 7.03, "range": "4.02 eV, 95% of their mean size (0.41 eV without RPBE)", "signs": "agree"}, "mean_of_all_copies_eV": {"rev-vdW-DF2": -0.15, "r²SCAN+rVV10": -0.22, "optB88-vdW": -0.32, "RPBE": 1.84}, "in_rev-vdW-DF2": {"copies_by_their_bonds": {"C to 1 Al; C to 1 Cu": 3, "C to 1 Al (×2)": 2, "C to 1 Cu (×2)": 1}, "bonds_to_the_slab_Å": {"C–Al": "2.01 to 2.09", "C–Cu": "2.16 to 2.31"}, "to_the_nearest_other_copy_Å": "3.12 to 3.18", "mean_bader_charge_e": -0.87, "work_function_eV": 4.1, "largest_move_of_a_slab_atom_Å": 0.53, "structure_Å": "C 7.49 4.57 1.95; C 7.61 3.12 2.32; C 6.65 2.66 3.41; C 6.59 3.45 4.74; C 7.90 3.70 5.41; C 8.60 4.81 5.17; C 8.12 5.86 4.22; C 8.30 5.61 2.70; C 2.46 6.12 2.17; C 2.70 4.81 2.58; C 1.92 4.23 3.72; C 2.15 5.03 5.03; C 3.59 5.34 5.28; C 4.21 6.39 4.73; C 3.57 7.44 3.86; C 3.58 7.11 2.35; C -0.24 11.73 5.39; C 0.55 10.65 5.38; C 1.78 10.49 4.54; C 1.66 10.25 3.01; C 1.35 11.47 2.14; C -0.07 11.95 2.12; C -0.48 13.04 3.10; C 0.05 12.94 4.56; C -0.98 7.32 2.19; C -2.40 7.87 2.00; C -2.57 9.33 2.36; C -1.95 9.75 3.70; C -2.49 9.07 4.91; C -1.90 7.98 5.43; C -0.66 7.36 4.86; C -0.83 6.58 3.53; C 4.80 10.38 5.50; C 5.53 9.25 5.55; C 6.81 9.03 4.80; C 6.82 8.58 3.30; C 6.50 9.65 2.26; C 5.11 10.21 2.28; C 4.84 11.47 3.09; C 5.15 11.54 4.62; C 0.30 1.12 4.75; C -0.22 2.27 5.21; C -1.49 2.88 4.70; C -1.57 3.49 3.28; C -1.35 2.67 2.02; C 0.09 2.15 1.87; C 0.23 0.70 2.24; C -0.32 0.37 3.63"}}, {"copies": 7, "per_nm²": 4.7, "each_further_copy_eV": {"rev-vdW-DF2": 8.78, "r²SCAN+rVV10": 8.69, "optB88-vdW": 8.76, "RPBE": 12.9, "range": "4.21 eV, 43% of their mean size (0.09 eV without RPBE)", "signs": "agree"}, "mean_of_all_copies_eV": {"rev-vdW-DF2": 1.13, "r²SCAN+rVV10": 1.05, "optB88-vdW": 0.98, "RPBE": 3.42}, "in_rev-vdW-DF2": {"copies_by_their_bonds": {"C to 1 Al (×2)": 3, "C to 1 Al; C to 1 Cu": 2, "C to 1 Al": 1, "C to 1 Al and 1 Cu; C to 1 Cu": 1}, "bonds_to_the_slab_Å": {"C–Al": "1.99 to 2.18", "C–Cu": "2.01 to 2.27"}, "to_the_nearest_other_copy_Å": "2.80 to 3.02", "mean_bader_charge_e": -0.9, "work_function_eV": 4.04, "moment_of_the_cell_μB": 0.26, "largest_move_of_a_slab_atom_Å": 0.63, "structure_Å": "C -1.33 7.23 5.60; C -2.56 7.75 5.54; C -3.59 7.15 4.65; C -3.45 7.34 3.10; C -2.70 6.47 2.10; C -1.21 6.64 2.18; C -0.42 6.10 3.39; C -0.98 6.00 4.83; C 5.45 5.99 2.36; C 4.74 4.66 2.18; C 3.56 4.24 3.08; C 3.29 4.30 4.65; C 4.13 4.68 5.84; C 5.07 5.60 6.03; C 5.67 6.53 5.04; C 6.22 5.94 3.71; C -2.03 11.87 5.60; C -3.20 11.34 5.23; C -3.29 10.29 4.17; C -3.27 10.57 2.64; C -1.86 10.64 2.09; C -1.32 12.03 2.24; C -0.60 12.40 3.54; C -0.79 11.57 4.84; C 6.67 2.07 5.70; C 7.74 2.76 6.11; C 8.26 4.03 5.50; C 8.82 3.93 4.03; C 7.85 3.79 2.93; C 7.36 2.49 2.59; C 6.03 1.98 3.13; C 5.75 2.45 4.58; C -1.80 1.93 5.03; C -0.89 2.81 5.43; C 0.38 3.16 4.74; C 0.83 2.56 3.39; C 0.12 2.60 2.01; C -1.31 3.10 1.99; C -2.13 1.92 2.45; C -1.67 1.20 3.73; C 2.10 8.23 1.51; C 0.96 8.99 1.90; C 1.24 10.30 2.50; C 1.82 10.10 3.91; C 1.31 9.00 4.78; C 1.80 7.76 4.71; C 2.84 7.32 3.72; C 2.40 6.97 2.27; C 4.18 10.37 5.39; C 5.17 9.52 5.68; C 6.49 9.59 4.98; C 6.61 8.96 3.54; C 6.37 9.75 2.28; C 4.92 10.02 2.09; C 4.41 11.24 2.82; C 4.33 11.45 4.37"}}], "denser_layers": "The search stopped once further copies bound over 3.5 eV more weakly than a lone one on PET-MAD. Beyond 4 in the cell further copies are unbound against cod(g) in every method, so those rows are forced packings. A real layer may saturate well before that.", "lower_structures": ["In rev-vdW-DF2, with 7 in the cell, a start in which a copy rose out of contact with the slab ended 10.58 eV a cell lower, so that layer is at best metastable."], "whether_the_methods_agree_on_further_copies": {"margin_eV": 0.05, "on_each_member's_sign": {"agree": 5, "disagree": 1, "too_close_to_tell": 1}, "on_each_pair's_order": {"agree": 18, "disagree": 0, "too_close_to_tell": 3}}, "run_times": ["a search for a fragment's layers with the learned potential PET-MAD (298 atoms): 10,640 s on 16 vCPUs (AMD EPYC).", "anneals by molecular dynamics, and relaxations with a learned potential, and not DFT, 7 runs (158 to 278 atoms): 76 to 109 s each on one shared H100.", "relaxations with a learned potential, and not DFT, 7 runs (158 to 278 atoms): 1 to 6 s each on one shared H100.", "rev-vdW-DF2 relaxation of a slab in our DFT code, 34 runs (138 to 278 atoms): 83 to 9,179 s each on 16 vCPUs (AMD EPYC, Intel Xeon).", "rev-vdW-DF2 single point on a slab in our DFT code, with a search for lower electronic states, 4 runs (138 to 178 atoms): 90 to 1,093 s each on 16 vCPUs (AMD EPYC, Intel Xeon).", "r²SCAN+rVV10 single point on a slab in our DFT code, with a search for lower electronic states, 4 runs (138 to 198 atoms): 339 to 1,643 s each on 16 vCPUs (AMD EPYC, Intel Xeon).", "optB88-vdW single point on a slab in our DFT code, with a search for lower electronic states, 4 runs (138 to 198 atoms): 145 to 470 s each on 16 vCPUs (AMD EPYC, Intel Xeon).", "RPBE single point on a slab in our DFT code, with a search for lower electronic states, 4 runs (138 to 198 atoms): 117 to 235 s each on 16 vCPUs (AMD EPYC, Intel Xeon).", "a run of our DFT code that needed more memory (198 atoms): 585 s on 16 vCPUs (Intel Xeon).", "rev-vdW-DF2 single point on a slab in our DFT code, with a search for lower electronic states, 5 runs (198 to 278 atoms): 324 to 1,147 s each on 32 vCPUs (AMD EPYC).", "r²SCAN+rVV10 single point on a slab in our DFT code, with a search for lower electronic states, 4 runs (218 to 278 atoms): 209 to 549 s each on 32 vCPUs (AMD EPYC).", "optB88-vdW single point on a slab in our DFT code, with a search for lower electronic states, 4 runs (218 to 278 atoms): 77 to 966 s each on 32 vCPUs (AMD EPYC, Intel Xeon).", "RPBE single point on a slab in our DFT code, with a search for lower electronic states, 4 runs (218 to 278 atoms): 65 to 449 s each on 32 vCPUs (AMD EPYC)."]}